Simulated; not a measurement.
{"formula": "La3Cu3Ag", "space_group": "C2/m", "property": "orbital make-up of the electronic states", "method": {"name": "r²SCAN, with Löwdin's projections of the states", "program": "our DFT code", "known_error": "In our tests on 61 crystals, our DFT code and VASP agreed within 0.05 eV on a centre and 1 point on a share nine times in ten, but another choice of orbitals often changes a share by 10 to 60% of itself, and typically moves a centre by 0.1 eV, or by 0.3 for an early metal's d and 0.7 for a metal's p."}, "notes": ["Our DFT code projects the states on free atoms' orbitals, made orthogonal by Löwdin's method, and our own script averages over energy, so counts and shares are approximate.", "A shell's centre is the mean energy of the middle 80% of its filled states, over all its element's atoms, and its marks are the means around their 10% and 90% points. Its count includes its share of the bonds, so a formally empty shell has one too.", "Energies are from the Fermi level, and states are counted down to −12 eV, or −17 for La 5d. A shell may have gaps between its marks, so its centre is a mean and needn't be a level. Weight in a distant band can pull a mark far out, and the centre too.", "Densities of states are of both spins, and are converged to about 5%, except beside narrow peaks and in dips. Those at the Fermi level are averaged over about 0.1 eV, so beside a steep edge they take in its tail.", "The rest of the states lies in shells that aren't named, such as most elements' outer s, or in no orbital, as between the atoms. Most metals' empty p shells aren't projected on, so their neighbours' counts and shares take in part of that weight.", "The d shell of La is wide enough to take in part of the neighbours' states, so its weight in the filled states and at the Fermi level can be too high.", "The f shell of La is empty in the free atom, so its count is mixed in from other states, and its weight in the filled states and at the Fermi level depends much on the projection."], "values": {"filled_shells": {"La 5d": {"electrons_per_atom": 2.3, "centre_eV": -1.71, "lower_mark_eV": -4.4, "upper_mark_eV": -0.2}, "La 4f": {"electrons_per_atom": 0.1, "centre_eV": -1.59, "lower_mark_eV": -4.3, "upper_mark_eV": -0.1}, "Cu 3d": {"electrons_per_atom": 9.7, "centre_eV": -3.06, "lower_mark_eV": -3.6, "upper_mark_eV": -2.5}, "Ag 4d": {"electrons_per_atom": 9.7, "centre_eV": -5.55, "lower_mark_eV": -5.9, "upper_mark_eV": -4.5}}, "states_at_the_fermi_level_per_eV_per_atom": 0.77, "mean_states_per_eV_per_atom_in_ranges_from_the_fermi_level": {"−1.5 to 0 eV": 0.58, "−0.3 to 0 eV": 0.87, "0 to 0.3 eV": 0.76, "0 to 1.5 eV": 1.08}, "shares_at_the_fermi_level_percent": {"La 5d": 68, "La 4f": 6, "Cu 3d": 4, "Ag 4d": 1, "the rest": 21}, "states_at_the_fermi_level_per_eV_per_atom_of_its_element": {"La 5d": 1.21, "La 4f": 0.11, "Cu 3d": 0.073, "Ag 4d": 0.042}}, "structure": {"cell": {"a": 10.547, "b": 4.42, "c": 15.241, "beta": 109.35}, "sites": [["La", "4i", 0.0468, 0, 0.3938], ["La", "4i", 0.1143, 0, 0.9245], ["La", "4i", 0.2444, 0, 0.2278], ["Cu", "4i", 0.3778, 0, 0.4561], ["Cu", "4i", 0.409, 0, 0.9222], ["Cu", "4i", 0.4627, 0, 0.7726], ["Ag", "4i", 0.253, 0, 0.6115]], "relaxed_in": "r²SCAN", "starting_structure": "a calculated one from the Alexandria database"}, "ground_state": {"method": "r²SCAN", "program": "our DFT code", "energy_above_hull_meV_per_atom": 41, "magnetic_order": "none"}, "notes_on_the_results": {"notes": ["Within 1.5 eV of the Fermi level the density of states, per eV and atom and averaged over about 0.1 eV, is highest (1.56) at +0.75 eV. Within 1.5 eV of the Fermi level it is lowest (0.29) at −1.30 eV."]}, "run_times": {"this_property": ["Our DFT code, r²SCAN single point with density of states (14 atoms, 9×9×9 k-mesh, 16×16×16 k-mesh for the density of states): 3.4 min on 16 vCPUs (AMD EPYC)."]}}